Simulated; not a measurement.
{"formula": "Mn3Se2S4", "space_group": "P3m1", "property": "plasma frequency and Fermi velocity", "method": {"name": "r²SCAN+rVV10", "program": "The DFT code and BoltzTraP2 26.3.1", "known_error": "In our tests on 28 metals, its plasma frequencies missed the measured ones by 13% in the median and were mostly too high, most of all in the magnets Fe and FeSn, at 1.7 and 2.6 times the measured."}, "notes": ["BoltzTraP2 interpolated the bands from 348 irreducible k-points. The sums over the Fermi surface are at 300 K, without spin–orbit coupling. The plasma frequency is Drude's, unscreened. All electrons are taken to have one mean free path λ, which isn't calculated. Correlations that make electrons heavier are left out.", "These are the figures of the magnetic order that is given, and can change much with that order.", "The remaining notes are on the crystal's structure and ground state.", "r²SCAN+rVV10 can give a metal moments that are too large, or that the real one lacks, and can choose the wrong order.", "r²SCAN's large moments on Mn made several metals' volumes over 5% too large in our tests."], "caution": "Some of these results are doubtful; see the notes after them.", "structure": {"cell": {"a": 3.423, "c": 16.996}, "sites": [["Mn", "1a", 0, 0, 0], ["Mn", "1a", 0, 0, 0.3194], ["Mn", "1a", 0, 0, 0.6612], ["Se", "1b", "1/3", "2/3", 0.575], ["Se", "1b", "1/3", "2/3", 0.9137], ["S", "1b", "1/3", "2/3", 0.2441], ["S", "1c", "2/3", "1/3", 0.0739], ["S", "1c", "2/3", "1/3", 0.395], ["S", "1c", "2/3", "1/3", 0.7353]], "relaxed_in": "r²SCAN+rVV10", "starting_structure": "a calculated one, made by putting other elements into a structure from the Materials Project or the Crystallography Open Database and relaxing it with the learned potential PET-OMat"}, "values": {"plasma_frequency_eV": 1.03, "rms_fermi_velocity_1e5_m_per_s": 2.15, "resistivity_times_mean_free_path_1e-16_ohm_m2": 108, "lowest_plasma_frequency_eV": 1.0, "highest_plasma_frequency_eV": 1.05, "resistivity_times_mean_free_path_along_best_axis_1e-16_ohm_m2": 108, "resistivity_times_mean_free_path_along_worst_axis_1e-16_ohm_m2": 109, "spin_polarisation_of_current_percent": 98}, "ground_state": {"method": "r²SCAN+rVV10", "program": "dft", "energy_above_hull_meV_per_atom": 7, "magnetic_order": "ferromagnetic", "kind_of_order_is_decided_in_this_method": false}, "notes_on_the_results": {"notes": ["The plasma frequency is 1.05 eV in the ab plane and 1.00 along c, with a root mean square of 1.03.", "The resistivity times λ is 109 × 10⁻¹⁶ Ω m² in the ab plane and 108 along c, with a harmonic mean of 108.", "The mean plasma frequency is 1.03 eV for the majority spin and 0.11 eV for the minority spin, which add in squares. In these sums the two spins have 0.17 and 0.00 states per eV and atom. With one relaxation time, the current's spin polarisation is 98%, in favour of the majority spin.", "In this method it has few carriers, whose number rests on a slight overlap of the bands, so these figures are only rough.", "The remaining notes are on the crystal's structure and ground state.", "The crystal's relaxation moved far from the starting structure.", "The magnetic order is undecided, since the lowest states are too close to rank with confidence.", "The ground state's bands, in r²SCAN+rVV10, touch or overlap only slightly, and that functional can close a real gap."]}, "run_times": {"this_property": ["r²SCAN+rVV10 single point with band energies, 5 runs (9 atoms, 1,024 k-points, spin-polarised): from 26 s (bands at 54 k-points) to 45 s (bands at 320 k-points) on 16 vCPUs (AMD EPYC), summing to 3.0 min.", "BoltzTraP2, band interpolation and Boltzmann transport, 3 runs (9 atoms, 17 bands): from 3 s (54 irreducible k-points) to 5 s (348 irreducible k-points) on 4 vCPUs (Intel Xeon), summing to 13 s.", "Together these used 49 vCPU-minutes."]}}